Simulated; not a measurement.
{"formula": "DyTa7O19", "space_group": "P-6c2", "property": "elastic stiffness", "method": {"name": "r²SCAN, from the stresses under strains of about 1% with the atoms relaxed, at 0 K", "program": "our DFT code", "known_error": "In our tests of r²SCAN on semiconductors and insulators without moments, the bulk modulus was typically 6% from the measured one (167 crystals), and the shear modulus 4%, mostly too high (57)."}, "notes": ["The constants are the independent ones, in Voigt's notation, with x along a and y in the plane of a and b.", "The first three moduli are a polycrystal's, as Hill's means of Reuss's and Voigt's bounds, and they give the sound speeds and the Debye temperature. The hydrostatic bulk modulus is a single crystal's, in the limit of zero pressure. The minimum conductivity is Cahill's estimate of what vibrations alone would carry in the same solid fully disordered, at high temperature, and isn't the crystal's.", "An elastically stable crystal can still have unstable vibrations.", "With 4f held in the core, any softening from those electrons' order or their response to a strain is left out. In our tests on 19 such crystals of trivalent lanthanides, eight of them elements, the bulk modulus was typically 4% from the measured one.", "The values leave out spin–orbit coupling.", "The remaining notes are on the crystal's structure and ground state.", "Dy is calculated as trivalent, with its 4f electrons held in the core, so their moment and levels are left out. Its PAW file is pslibrary's, regenerated with an added f projector that was set by agreement with VASP.", "The gap in r²SCAN is usually too narrow, but the 4f levels that are left out, above all Pr's and Tb's, can really lie inside a wide gap, and make the real one narrower still.", "With spin–orbit coupling a gap in r²SCAN is usually too narrow, so it needn't be nearer the real one than the gap without.", "The ground state's values with spin–orbit coupling are our DFT code's without it, plus the changes that VASP finds in r²SCAN, since our DFT code can't add it with our PAW files that hold 4f electrons in the core."], "caution": "Some of these results are doubtful; see the notes after them.", "structure": {"cell": {"a": 6.21, "c": 19.89}, "sites": [["Dy", "2a", 0, 0, 0], ["Ta", "2c", "1/3", "2/3", 0], ["Ta", "12l", 0.0268, 0.3333, 0.1557], ["O", "4g", 0, 0, 0.1309], ["O", "4h", "1/3", "2/3", 0.1663], ["O", "6k", 0.0448, 0.2897, 0.25], ["O", "12l", 0.0963, 0.3776, 0.0558], ["O", "12l", 0.4204, 0.0869, 0.6533]], "relaxed_in": "r²SCAN", "starting_structure": "a calculated one from the Materials Project"}, "values": {"bulk_modulus_GPa": 203, "shear_modulus_GPa": 58.1, "young_modulus_GPa": 159, "poisson_ratio": 0.37, "elastically_stable": true, "elastic_constants_GPa": {"C11": 285, "C12": 234, "C13": 99.0, "C33": 390, "C44": 77.6}, "density_g_per_cm3": 8.67, "hydrostatic_bulk_modulus_GPa": 202, "bulk_modulus_bounds_GPa": [202, 203], "shear_modulus_bounds_GPa": [44.9, 71.2], "universal_anisotropy_index": 2.9, "bulk_over_shear_modulus": 3.49, "young_moduli_along_x_y_z_GPa": [91.3, 91.3, 352], "linear_compressibilities_along_x_y_z_per_TPa": [1.59, 1.59, 1.76], "longitudinal_sound_speed_km_per_s": 5.68, "transverse_sound_speed_km_per_s": 2.59, "mean_sound_speed_km_per_s": 2.92, "debye_temperature_K": 376, "minimum_lattice_thermal_conductivity_W_per_m_K": 1.1}, "ground_state": {"method": "r²SCAN", "program": "our DFT code", "energy_above_hull_meV_per_atom": 0, "magnetic_order_without_4f_moments": "none"}, "notes_on_the_results": {"notes": ["The crystal is so anisotropic that its polycrystal's shear modulus, and what follows from that, is only a rough guide.", "The remaining notes are on the crystal's structure and ground state.", "The ground state's band edges weren't searched for again with spin–orbit coupling, so its gap with that may be too wide."]}, "run_times": {"this_property": ["Our DFT code, r²SCAN relaxation in a fixed cell for the elastic constants, 2 runs (54 atoms, 50 k-points, 5 steps): 1.8 to 9.2 min each on 4 vCPUs.", "Our DFT code, r²SCAN relaxation in a fixed cell for the elastic constants, 2 runs (54 atoms, 50 k-points, 6 steps): 1.7 to 1.8 min each on 16 vCPUs (AMD EPYC).", "Our DFT code, r²SCAN relaxation in a fixed cell for the elastic constants (54 atoms, 50 k-points, 2 steps): 5 s on one H100 GPU.", "Together these used 1.7 vCPU-hours and 5 s of an H100."]}}